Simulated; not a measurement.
{"material": "ZnO with Li on 25% of the cation sites and B on 25% of the cation sites, stress-free", "wanted": "its permittivity, stiffness and piezoelectric constants", "series": ["ZnO with n Li on cation sites and n B on cation sites, in a cell of 48 formula units, stress-free: the number n changes", "ZnO with 12 Li on cation sites and 12 X on cation sites, in a cell of 48 formula units, stress-free: the element X changes"], "method": "Plane-wave PAW DFT in our DFT code, at 0 K, in a neutral periodic cell of 48 formula units, Zn24Li12B12O48, with a smooth cutoff centred at 570 eV (510 in HSE06). Structures were searched with the learned potential PET-MAD, and relaxed on the forces of r²SCAN+rVV10. The cations are in one fixed quasi-random arrangement. The cell's a and c are relaxed, and it keeps its hexagonal shape. Values in r²SCAN, PBEsol, LDA and HSE06 are each relaxed again in that functional, on its own lattice. Gaps are between the last filled and the first empty level on four k-points that include Γ, after a search for lower electronic states. Optical permittivities and Born charges are by perturbation theory, on k-points that our DFT code refines. The ions' harmonic response, the stiffness and the Berry phases are by finite differences on a shifted 2×2×2 k-mesh, and in HSE06 on those four points.", "definitions": "Permittivities are relative and at fixed strain, stiffnesses are at fixed field, and piezoelectric constants are the proper ones. All are those of one domain, with no part from moving walls, hopping defects or a change of phase. Axis 3 is c, from a cation to the anion that it bonds along c, and the tensors are averaged about it. d33f = e33/C33 and e31f = e31 − e33·C13/C33 are a clamped film's, kt² = e33²/(e33² + ε₀·ε33·C33), and the sound speed is the longitudinal one at open circuit. The effective polar frequency is that at which one vibration with all the Born charges' strength would give the ions' part of the permittivity. The shifts are means along axis 3, for a field or a strain along it, and linearity is tested only there. Coordinations are Hoppe's effective ones.", "known_errors": ["Mean errors of r²SCAN+rVV10 against measurements at room temperature, with marks that were set beforehand: undoped wurtzites' stiffness, 5% on 15 values (mark 10%); undoped wurtzites' piezoelectric constants, 17% on 6 values (mark 20%); undoped wurtzites' static permittivity, 8% on 5 values (mark 15%); d33 in wurtzite alloys other than AlScN, 57% on 4 values (mark 30%), which misses; their gain in d33, 37% on 6 changes with doping (mark 50%); wurtzites' optical permittivity, 12% on 11 values (mark 10%) and 37% on 5 changes with doping (mark 50%), which misses.", "For ZnO and its alloys alone, the sizes were off by these amounts: static permittivity +12 to +18% (2 values); constants e +9 to +43% (3 values); constants d +71 to +122% (2 values); stiffness −19 to +14% (5 values); optical permittivity +13 to +20% (7 values).", "Most alloys' measured values are films' or resonators', and laboratories differ by up to about half, so that error may not all be the method's. Strained films, GaN's piezoelectric constants and hosts other than AlN, GaN and ZnO weren't checked against measurements.", "Against denser k-meshes, in three alloys, the semilocal permittivities, stiffnesses and e33 moved by 0.2% at most, and the shears' e by under 2%.", "In 8 polar cells VASP, along our DFT code's patterns of shifts, differed on average by 12.6% in the ions' part of ε33, 1.2% in e33 and 0.3% in C33.", "In 12 nitride alloys, the standard deviation between two or three quasi-random arrangements was 0 to 8% in e33, 1 to 12% in d33f and 0 to 5% in ε33."], "phases": {"wurtzite": {"static_permittivity_33": {"r²SCAN+rVV10": 11.02, "r²SCAN": 11.8, "PBEsol": 11.35, "LDA": 10.85, "HSE06": 10.07}, "static_permittivity_11": {"r²SCAN+rVV10": 8.26, "r²SCAN": 8.41, "PBEsol": 8.79, "LDA": 8.35, "HSE06": 8.15}, "optical_permittivity_33": {"r²SCAN+rVV10": 3.41, "r²SCAN": 3.36, "PBEsol": 3.69, "LDA": 3.7, "HSE06": 3.13}, "optical_permittivity_11": {"r²SCAN+rVV10": 3.37, "r²SCAN": 3.33, "PBEsol": 3.64, "LDA": 3.63, "HSE06": 3.11}, "e33_C_per_m2": {"r²SCAN+rVV10": 1.02, "r²SCAN": 0.97, "PBEsol": 0.83, "LDA": 0.71, "HSE06": 0.63}, "e31_C_per_m2": {"r²SCAN+rVV10": -0.77, "r²SCAN": -0.79, "PBEsol": -0.71, "LDA": -0.78, "HSE06": -0.54}, "e15_C_per_m2": {"r²SCAN+rVV10": -0.39, "r²SCAN": -0.34, "PBEsol": -0.34, "LDA": -0.39, "HSE06": -0.29}, "d33_pm_per_V": {"r²SCAN+rVV10": 16.9, "r²SCAN": 16.0, "PBEsol": 13.6, "LDA": 12.5, "HSE06": 10.1}, "d31_pm_per_V": {"r²SCAN+rVV10": -7.8, "r²SCAN": -7.8, "PBEsol": -6.7, "LDA": -6.3, "HSE06": -4.9}, "d15_pm_per_V": {"r²SCAN+rVV10": -9.5, "r²SCAN": -8.2, "PBEsol": -8.7, "LDA": -9.3, "HSE06": -6.7}, "d33f_pm_per_V": {"r²SCAN+rVV10": 8.62, "r²SCAN": 8.13, "PBEsol": 7.16, "LDA": 6.06, "HSE06": 5.46}, "e31f_C_per_m2": {"r²SCAN+rVV10": -1.31, "r²SCAN": -1.28, "PBEsol": -1.11, "LDA": -1.15, "HSE06": -0.83}, "thickness_coupling_kt2_percent": {"r²SCAN+rVV10": 8.3, "r²SCAN": 7.0, "PBEsol": 5.6, "LDA": 4.3, "HSE06": 3.7}, "C33_GPa": {"r²SCAN+rVV10": 118, "r²SCAN": 120, "PBEsol": 115, "LDA": 117, "HSE06": 115}, "C11_GPa": {"r²SCAN+rVV10": 158, "r²SCAN": 151, "PBEsol": 147, "LDA": 163, "HSE06": 152}, "C12_GPa": {"r²SCAN+rVV10": 79, "r²SCAN": 72, "PBEsol": 70, "LDA": 81, "HSE06": 69}, "C13_GPa": {"r²SCAN+rVV10": 63, "r²SCAN": 60, "PBEsol": 55, "LDA": 60, "HSE06": 54}, "C44_GPa": {"r²SCAN+rVV10": 41, "r²SCAN": 41, "PBEsol": 39, "LDA": 42, "HSE06": 44}, "sound_speed_along_c_km_per_s": {"r²SCAN+rVV10": 5.41, "r²SCAN": 5.44, "PBEsol": 5.29, "LDA": 5.17, "HSE06": 5.28}, "gap_eV": {"r²SCAN+rVV10": 2.36, "r²SCAN": 2.38, "PBEsol": 1.88, "LDA": 2.01, "HSE06": 3.59}, "lattice_constants_A": {"r²SCAN+rVV10": [3.065, 4.92], "r²SCAN": [3.076, 4.955], "PBEsol": [3.07, 4.96], "LDA": [3.027, 4.877], "HSE06": [3.094, 4.977]}, "what_explains_them_in_r²SCAN+rVV10": {"c_over_a": 1.605, "mean_u": 0.3881, "least_and_most_buckling_of_a_column_A": [0.12, 1.19], "volume_per_cation_site_A3": 20.01, "density_g_per_cm3": 4.409, "by_element": {"Zn": {"coordination": 3.8, "bond_A": 1.957, "bader_charge_e": 1.3, "born_charge_11_33_e": [2.0, 2.09], "shift_against_O_pm_per_MV_per_cm": 0.58, "shift_against_O_pm_per_percent_of_strain": 1.27}, "Li": {"coordination": 3.7, "bond_A": 1.947, "bader_charge_e": 0.89, "born_charge_11_33_e": [1.05, 1.07], "shift_against_O_pm_per_MV_per_cm": 0.56, "shift_against_O_pm_per_percent_of_strain": 0.68}, "B": {"coordination": 3.1, "bond_A": 1.413, "bader_charge_e": 2.42, "born_charge_11_33_e": [2.37, 2.19], "shift_against_O_pm_per_MV_per_cm": 0.16, "shift_against_O_pm_per_percent_of_strain": 0.14}, "O": {"coordination": 1.9, "bond_A": 1.555, "bader_charge_e": -1.48, "born_charge_11_33_e": [-1.86, -1.86]}}, "largest_shear_stress_that_the_held_shape_leaves_GPa": 1.6, "effective_polar_frequency_11_33_per_cm": [473, 371], "ions'_part_of_the_permittivity_33": {"linear": 7.61, "between fields of ±1 MV/cm": 7.64}, "with_the_ions_clamped": {"e33_C_per_m2": -0.45, "C33_GPa": 325}, "ions'_part_of_e33_C_per_m2": {"linear": 1.47, "between strains of ±0.5%": 1.47}}}}, "changes": {"from": "ZnO, stress-free", "the wurtzite phase's static permittivity along c": {"r²SCAN+rVV10": 1.5, "r²SCAN": 2.15, "PBEsol": 0.49, "LDA": 0.74, "HSE06": 1.03, "methods_agree_on_the_sign": "yes"}, "the wurtzite phase's e33, in C/m²": {"r²SCAN+rVV10": -0.31, "r²SCAN": -0.29, "PBEsol": -0.42, "LDA": -0.61, "HSE06": -0.53, "methods_agree_on_the_sign": "yes"}, "the wurtzite phase's d33 with its plane clamped, in pm/V": {"r²SCAN+rVV10": 2.67, "r²SCAN": 2.42, "PBEsol": 1.41, "LDA": 0.55, "HSE06": 0.16, "methods_agree_on_the_sign": "yes"}, "the wurtzite phase's thickness coupling kt², in %": {"r²SCAN+rVV10": -0.3, "r²SCAN": -0.8, "PBEsol": -1.3, "LDA": -3.2, "HSE06": -3.4, "methods_agree_on_the_sign": "yes"}, "the wurtzite phase's C33, in GPa": {"r²SCAN+rVV10": -105, "r²SCAN": -101, "PBEsol": -102, "LDA": -122, "HSE06": -104, "methods_agree_on_the_sign": "yes"}}, "r²SCAN+rVV10_structure_of_the_wurtzite_phase": {"cell_A": [[9.194, 0.0, 0.0], [0.0, 10.616, 0.0], [0.0, 0.0, 9.84]], "fractional_positions": {"Zn": "0.0054 0.9815 0.9993; 0.1782 0.2651 0.0055; 0.0041 0.9997 0.5076; 0.1827 0.2354 0.5086; 0.0067 0.1550 0.7562; 0.1700 0.4260 0.7515; 0.9862 0.6761 0.2128; 0.0260 0.5139 0.4919; 0.0082 0.6876 0.7709; 0.3205 0.1488 0.2361; 0.4984 0.4110 0.2462; 0.4856 0.2288 0.5150; 0.4787 0.9080 0.2420; 0.4937 0.9105 0.7424; 0.8361 0.2540 0.0316; 0.6589 0.9910 0.5124; 0.8338 0.2456 0.4848; 0.6683 0.1626 0.7633; 0.8365 0.4143 0.7457; 0.6647 0.5066 0.0217; 0.8224 0.9272 0.2471; 0.6574 0.5020 0.4957; 0.8286 0.7527 0.5097; 0.6587 0.6742 0.7465", "Li": "0.0185 0.1730 0.2469; 0.1818 0.4349 0.2609; 0.1591 0.9121 0.2463; 0.1703 0.9068 0.7476; 0.3405 0.0007 0.9735; 0.3258 0.9774 0.5160; 0.3440 0.1670 0.7594; 0.5034 0.4183 0.7538; 0.3139 0.5273 0.0296; 0.3311 0.6679 0.6386; 0.6538 0.0059 0.0000; 0.7939 0.7570 0.9951", "B": "0.9833 0.5078 0.9621; 0.2148 0.7777 0.0240; 0.1174 0.7755 0.5079; 0.5043 0.2611 0.9728; 0.4812 0.7522 0.9605; 0.4050 0.6471 0.2834; 0.3403 0.4526 0.5226; 0.5109 0.7551 0.4804; 0.6192 0.1457 0.2743; 0.8824 0.4114 0.2795; 0.6620 0.6685 0.2558; 0.8332 0.9196 0.7649", "O": "0.9929 0.0013 0.1890; 0.1864 0.2760 0.1961; 0.0088 0.1652 0.4395; 0.2103 0.4256 0.4580; 0.9664 0.9779 0.7096; 0.1725 0.2529 0.7057; 0.0032 0.1684 0.9537; 0.1216 0.4540 0.9510; 0.9839 0.4955 0.2345; 0.1623 0.7490 0.1489; 0.0206 0.6929 0.4376; 0.1588 0.8842 0.4471; 0.9986 0.5172 0.6865; 0.1530 0.7493 0.6411; 0.9602 0.6353 0.9577; 0.1631 0.8657 0.9361; 0.3221 0.9848 0.1625; 0.5309 0.2354 0.2205; 0.3364 0.1363 0.4342; 0.4703 0.4187 0.4553; 0.3291 0.0006 0.7075; 0.5094 0.2538 0.6982; 0.3772 0.1952 0.9565; 0.5012 0.3930 0.9844; 0.3488 0.5437 0.2229; 0.5152 0.7201 0.2152; 0.3893 0.6789 0.4196; 0.5077 0.8837 0.4376; 0.3425 0.4939 0.6546; 0.5114 0.7475 0.6270; 0.3411 0.7041 0.9784; 0.5050 0.8779 0.9451; 0.6485 0.0346 0.2055; 0.8429 0.3013 0.2207; 0.6593 0.1556 0.4138; 0.8427 0.4257 0.4229; 0.6944 0.9834 0.7094; 0.8361 0.2451 0.6835; 0.6413 0.1973 0.9605; 0.8548 0.4329 0.9543; 0.6668 0.5359 0.2211; 0.7804 0.7423 0.2012; 0.6544 0.6804 0.4209; 0.8308 0.9182 0.4414; 0.6699 0.5054 0.6894; 0.8297 0.7809 0.7105; 0.5983 0.6689 0.9384; 0.8257 0.9191 0.9104"}}, "run_times": ["one phase's search with PET-MAD, and its r²SCAN+rVV10 relaxations in our DFT code, 2 runs (96 atoms): 158 to 453 s each on 8 vCPUs (AMD EPYC, Intel Xeon).", "r²SCAN+rVV10 relaxations and responses to fields and strains, for 1 phase, in our DFT code (96 atoms): 1,790 s on 16 vCPUs (AMD EPYC).", "the phases relaxed again in r²SCAN, in our DFT code, with steps from PET-MAD (96 atoms): 62 s on 8 vCPUs (Intel Xeon).", "r²SCAN relaxations and responses to fields and strains, for 1 phase, in our DFT code (96 atoms): 3,049 s on 16 vCPUs (Intel Xeon).", "the phases relaxed again in PBEsol, in our DFT code, with steps from PET-MAD (96 atoms): 67 s on 8 vCPUs (Intel Xeon).", "PBEsol relaxations and responses to fields and strains, for 1 phase, in our DFT code (96 atoms): 1,080 s on 16 vCPUs (AMD EPYC).", "the phases relaxed again in LDA, in our DFT code, with steps from PET-MAD (96 atoms): 64 s on 8 vCPUs (Intel Xeon).", "LDA relaxations and responses to fields and strains, for 1 phase, in our DFT code (96 atoms): 997 s on 16 vCPUs (AMD EPYC).", "HSE06 relaxations and responses to fields and strains, for 1 phase, in our DFT code (96 atoms): 9,455 s on 16 vCPUs (Intel Xeon)."]}